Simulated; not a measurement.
{"formula": "Cu3B7O13Br", "space_group": "F-43c", "property": "electric field gradients and quadrupole couplings", "method": {"name": "r²SCAN+U (U = 3 eV on Cu)", "program": "dft", "known_error": "In our tests on 74 crystals, none a known magnet or with a U, 83 quadrupole couplings lay typically 10% from the measured ones, but small ones can be far off, and in four salts with nearly degenerate d orbitals Fe's Mössbauer splittings were mostly 1.6 to 3 times too large."}, "notes": ["The gradients are for atoms at rest. Vzz is the tensor's principal value of largest size. A coupling is the size of eQVzz/h, for the isotope's tabulated quadrupole moment Q (Stone, IAEA, INDC(NDS)-0833, 2021). A site's number counts its element's sites in the structure's order.", "The gradients are those of the magnetic state, whose order, uneven filling of the orbitals or slight distortion can give a site a gradient or an asymmetry that the structure's symmetry forbids. Where it makes a site's atoms differ, the largest is given. An NQR line leaves out the hyperfine field of that order, which would split it.", "The remaining notes are on the crystal's structure and ground state.", "In our tests on ten oxides and oxychlorides of divalent Cu, the gap in r²SCAN with a U missed measured ones by 0.4 eV on average, and was from 1.0 too narrow to 0.4 too wide.", "r²SCAN+U can choose the wrong magnetic order, or give one to a crystal that really has none."], "caution": "The crystal's structure or ground state is in some doubt; see the notes after the results.", "values": {"sites": {"Cu": {"Vzz_1e21_V_per_m2": -20.6, "asymmetry": 0.0, "Vzz_axis": "along ⟨100⟩", "isotope": "63Cu", "quadrupole_coupling_size_MHz": 110, "highest_NQR_line_MHz": 54.9}, "B1": {"Vzz_1e21_V_per_m2": -0.011, "asymmetry": 0.02, "isotope": "11B", "quadrupole_coupling_size_MHz": 0.011, "highest_NQR_line_MHz": 0.005}, "B2": {"Vzz_1e21_V_per_m2": 1.35, "asymmetry": 0.0, "isotope": "11B", "quadrupole_coupling_size_MHz": 1.33, "highest_NQR_line_MHz": 0.664}, "O1": {"Vzz_1e21_V_per_m2": 0.0}, "O2": {"Vzz_1e21_V_per_m2": -11.2, "asymmetry": 0.27, "isotope": "17O", "quadrupole_coupling_size_MHz": 6.91, "highest_NQR_line_MHz": 2.04}, "Br": {"Vzz_1e21_V_per_m2": 0.005, "asymmetry": 0.0, "isotope": "79Br", "quadrupole_coupling_size_MHz": 0.04, "highest_NQR_line_MHz": 0.02}}}, "structure": {"cell": {"a": 11.957}, "sites": [["Cu", "24c", 0, 0.25, 0.25], ["B", "24d", 0.25, 0, 0], ["B", "32e", 0.081, 0.081, 0.081], ["O", "8a", 0, 0, 0], ["O", "96h", 0.0174, 0.0991, 0.1803], ["Br", "8b", 0.25, 0.25, 0.25]], "relaxed_in": "r²SCAN+U (U = 3 eV on Cu)", "starting_structure": "a measured one from the Crystallography Open Database"}, "ground_state": {"method": "r²SCAN+U", "program": "dft", "energy_above_hull_meV_per_atom": 0, "magnetic_order": "antiferromagnetic"}, "notes_on_the_results": {"notes": ["Among the atoms of Cu, Vzz lies along 3 different directions.", "By Löwdin's projections, Cu's d orbitals hold 9.22 electrons, and dxy + dx²−y² − (dxz + dyz)/2 − dz² is −0.73, with z along the axis of Vzz. These counts move charge from anions to cations, so they compare only between sites with like neighbours, and to about 0.03 electron. A positive imbalance makes Vzz more positive, but uneven p orbitals, which aren't counted, often outweigh it.", "The remaining notes are on the crystal's structure and ground state.", "In rougher runs, whose k-points may differ, another magnetic order lies only 1.8 meV per Cu above the one that is given, and has a gap in r²SCAN+U that is about 0.4 eV narrower.", "The electrons with a U may settle in several states, and this is the lowest that a search found in this cell."]}, "run_times": {"this_property": ["r²SCAN+U single point with electric field gradients (48 atoms, 5×5×5 k-mesh, spin-polarised): 84 s on 16 vCPUs (AMD EPYC).", "r²SCAN+U single point (48 atoms, 5×5×5 k-mesh, spin-polarised): 1.7 min on 16 vCPUs (AMD EPYC).", "Together these used 50 vCPU-minutes."]}}